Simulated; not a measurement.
{"formula": "C4H10CdN6OS2", "space_group": "P2/c", "property": "relaxed structure and formation energy", "method": {"name": "r²SCAN+rVV10", "program": "dft", "known_error": "On molecular and organic crystals with hydrogen in our tests, none with a Hubbard U, it put 14 formation energies 0.1 eV per atom below their measured enthalpies, and made volumes 5% too small, on average. Its competing phases and elements may have used any of our builds. Put on one zero, their energies agreed within 0.13 meV per atom in nine of ten, but about one magnetic run in fifty ended in another state."}, "notes": ["The hull is built from a list of measured and predicted phases of these elements, in the same method. Most of those were relaxed by a learned potential and then loosely by DFT, which in a few left the potential's cell as it was.", "The formation energy leaves out zero-point energy, which matters with so much hydrogen, and in our tests those of compounds rich in N–H bonds lay 0.06 to 0.19 eV per atom below their measured enthalpies.", "The cohesive energy is relative to free atoms, and not to free molecules.", "An organic compound can lie far above the hull and still keep, since its bonds change only over high barriers.", "The groups are judged by their atoms' distances, and leave out bonds to metals.", "A label such as C1 counts that element's sites, in the structure's order.", "The formation energy is relative to hcp Cd, graphite, O₂ molecules, N₂ molecules, H₂ molecules and orthorhombic S₈.", "Our list of phases has no other structure of this formula, so none was compared.", "In a crystal of molecules, the gap in r²SCAN+rVV10 was typically 35 to 45% narrower than by G₀W₀ in our tests."], "values": {"formation_energy_eV_per_atom": -0.245, "energy_above_hull_meV_per_atom": 152, "cohesive_energy_eV_per_atom": 4.13, "band_gap_eV": 4.03, "gap_is_direct": false, "least_direct_gap_eV": 4.17, "density_g_per_cm3": 2.07, "volume_Å3_per_atom": 11.19, "magnetic_order": "none", "covalent_groups_of_non_metals_per_formula_unit": {"CH4N2S": 2, "CN": 2, "H2O": 1}, "dimensions_of_bonding": 0, "is_polar": false, "nearest_neighbours_Å": {"O–H": 0.98, "N–H": 1.01, "C–N": 1.16, "C–S": 1.73, "Cd–C": 2.22}, "neighbours": {"Cd": "2 C at 2.22 Å (148° apart) and 4 S (2 at 2.65 and 2 at 3.15 Å) [CdC₂S₄ octahedron, uneven bonds, angles 74 to 108°]", "C1": "2 N at 1.32 and 1.33 Å (119° apart) and 1 S at 1.73 Å", "C2": "1 N at 1.16 Å and 1 Cd at 2.22 Å (N–C–Cd 177°)", "O": "2 H at 0.98 Å (106° apart)", "N1 and N2": "2 H at 1.01 to 1.03 Å (118 to 119° apart) and 1 C at 1.32 to 1.33 Å", "N3": "1 C at 1.16 Å", "H1": "1 N at 1.02 Å, facing 1 S at 2.46 Å (N–H···S 161°)", "H2": "1 N at 1.03 Å, facing 1 O at 1.88 Å (N–H···O 169°)", "H3": "1 N at 1.01 Å, facing 1 N at 2.26 Å (N–H···N 169°)", "H4": "1 N at 1.02 Å, facing 1 N at 1.99 Å (N–H···N 164°)", "H5": "1 O at 0.98 Å, facing 1 N at 1.90 Å (O–H···N 176°)", "S": "1 C at 1.73 Å and 2 Cd at 2.65 and 3.15 Å"}, "shortest_distances_of_other_pairs_Å": {"Cd–N": 3.38, "Cd–Cd": 3.85}, "lowest_mixture_of_other_formulas": [{"formula": "C3H6N6", "space_group": "P2_1/c", "share_of_atoms": 0.451, "formation_energy_eV_per_atom": -0.23}, {"formula": "NH4CH2O2N", "space_group": "Ibam", "share_of_atoms": 0.229, "formation_energy_eV_per_atom": -0.731, "structure_is_from": "the Materials Project"}, {"formula": "(NH4)2S5", "space_group": "P2_1/c", "share_of_atoms": 0.104, "formation_energy_eV_per_atom": -0.3, "structure_is_from": "the Materials Project"}, {"formula": "CdS", "space_group": "P6_3mc", "share_of_atoms": 0.083, "formation_energy_eV_per_atom": -0.786, "structure_is_from": "the Materials Project"}, {"formula": "(NH4)2S", "space_group": "Fm-3m", "share_of_atoms": 0.076, "formation_energy_eV_per_atom": -0.377, "structure_is_from": "OQMD"}, {"formula": "C", "share_of_atoms": 0.056}], "energy_above_that_mixture_meV_per_atom": 152}, "measured": ["Measured at 294 K: a = 10.595 Å, b = 4.078 Å, c = 15.779 Å and β = 122.84° (Fettouhi et al., Acta Crystallographica E, 2010; COD 2227143). The relaxed volume is 6.2% smaller. In the measured cell, the relaxed fractional coordinates put every atom but H within 0.09 Å of its measured place, and every H within 0.36 Å. A measured place of H is often rough, above all where it was found with X-rays, which hardly see H and put it too near the atom that it is bonded to. One C atom's nearest N in the measured crystal lies at 1.13 Å, and in the relaxed one those two lie 1.16 Å apart. Either the calculation or the measurement may be at fault, since published coordinates are often much less sure than the cell.", "Measured: volume 11.93 Å³/atom (294 K, diffraction)."], "structure": {"cell": {"a": 10.621, "b": 3.855, "c": 15.643, "beta": 123.03}, "sites": [["Cd", "2e", 0, 0.069, 0.25], ["C", "4g", 0.218, 0.2139, 1.001], ["C", "4g", 0.2297, 0.2258, 0.2957], ["O", "2f", 0.5, 0.7413, 0.25], ["N", "4g", 0.2336, 0.0665, 0.0824], ["N", "4g", 0.339, 0.2758, 0.9984], ["N", "4g", 0.3481, 0.3204, 0.3189], ["H", "4g", 0.1405, 0.002, 0.0819], ["H", "4g", 0.3353, -0.0219, 0.1419], ["H", "4g", 0.3271, 0.3989, 0.9374], ["H", "4g", 0.4442, 0.2435, 0.0616], ["H", "4g", 0.4513, 0.4111, 0.7735], ["S", "4g", 0.0411, 0.3338, 0.9003]], "relaxed_in": "r²SCAN+rVV10", "before_relaxation": {"source": "a measured one from the Crystallography Open Database", "space_group": "P2/c", "cell": {"a": 10.595, "b": 4.078, "c": 15.779, "beta": 122.84}, "sites": [["Cd", "2e", 0, 0.0658, 0.25], ["C", "4g", 0.2173, 0.207, 0.999], ["C", "4g", 0.2268, 0.2357, 0.296], ["O", "2f", 0.5, 0.7476, 0.25], ["N", "4g", 0.2319, 0.0687, 0.0785], ["N", "4g", 0.338, 0.2695, 0.9982], ["N", "4g", 0.3427, 0.3264, 0.3197], ["H", "4g", 0.149, 0.021, 0.078], ["H", "4g", 0.306, 0.013, 0.119], ["H", "4g", 0.33, 0.355, 0.951], ["H", "4g", 0.424, 0.243, 0.051], ["H", "4g", 0.456, 0.376, 0.767], ["S", "4g", 0.0405, 0.313, 0.8982]]}}, "notes_on_the_results": {"notes": ["DFT reaches this structure both by itself and after a learned potential has taken the relaxation's first steps. No distortion of lower symmetry was looked for, except any that an order of spins or orbitals brings, so the crystal may be unstable against one.", "Its volume ends 6% smaller than in the measured structure from which it began. The calculation leaves out thermal and zero-point expansion.", "Through its 4 S, Cd shares edges with 2 Cd. That count leaves out C, O and N.", "The strongest bonds, judged by their lengths, form separate CdC₄N₆H₈S₂ and H₂O groups, and the shortest contact between those is O–H at 1.88 Å. Between atoms other than H it is O–N at 2.88 Å.", "The relaxed crystal is itself among the listed phases, and the Materials Project or the COD lists a sample in its space group.", "No moments survive from a start with parallel spins.", "The band gap is indirect, from the zone-boundary point k = (0.5, 0, 0) to the zone-boundary point k = (0, 0.5, 0). The least direct gap lies at the zone-boundary point k = (0, 0.5, 0). Here k is in the reciprocal axes of the conventional cell."]}, "run_times": {"relaxation_and_ground_state": ["The learned potential PET-MAD, first guess at the structure, which DFT may not use (48 atoms): 19 s on 4 vCPUs (AMD EPYC).", "r²SCAN+rVV10 single point, 2 runs (48 atoms, 18 k-points, spin-polarised): 11 to 12 s each on 16 vCPUs (AMD EPYC).", "r²SCAN+rVV10 relaxation, 4 runs (48 atoms): from 13 s (12 k-points, 6 steps) to 22 s (18 k-points, 10 steps) on 16 vCPUs (AMD EPYC), summing to 72 s.", "r²SCAN+rVV10 single point with band energies, 3 runs (48 atoms, 20 k-points): from 10 s (bands at 30 k-points) to 31 s (bands at 67 k-points) on 16 vCPUs (AMD EPYC), summing to 57 s.", "Together these used 42 vCPU-minutes."]}}